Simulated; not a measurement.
{"formula": "Pd3Cu2In2", "space_group": "C2/m", "property": "plasma frequency and Fermi velocity", "method": {"name": "r²SCAN", "program": "The DFT code and BoltzTraP2 26.3.1", "known_error": "In our tests on 28 metals, its plasma frequencies missed the measured ones by 13% in the median and were mostly too high, most of all in the magnets Fe and FeSn, at 1.7 and 2.6 times the measured."}, "notes": ["BoltzTraP2 interpolated the bands from 4193 irreducible k-points. The sums over the Fermi surface are at 300 K, without spin–orbit coupling. The plasma frequency is Drude's, unscreened. All electrons are taken to have one mean free path λ, which isn't calculated. Correlations that make electrons heavier are left out."], "structure": {"cell": {"a": 8.421, "b": 4.173, "c": 6.281, "beta": 101.41}, "sites": [["Pd", "2a", 0, 0, 0], ["Pd", "4i", 0.4064, 0, 0.2894], ["Cu", "4i", 0.1246, 0, 0.4293], ["In", "4i", 0.2992, 0, 0.8292]], "relaxed_in": "r²SCAN", "starting_structure": "a calculated one from the Alexandria database"}, "values": {"plasma_frequency_eV": 7.14, "rms_fermi_velocity_1e5_m_per_s": 9.59, "resistivity_times_mean_free_path_1e-16_ohm_m2": 9.51, "lowest_plasma_frequency_eV": 6.42, "highest_plasma_frequency_eV": 7.78, "resistivity_times_mean_free_path_along_best_axis_1e-16_ohm_m2": 8.39, "resistivity_times_mean_free_path_along_worst_axis_1e-16_ohm_m2": 11.3}, "ground_state": {"method": "r²SCAN", "program": "dft", "energy_above_hull_meV_per_atom": 67, "magnetic_order": "none"}, "notes_on_the_results": {"notes": ["The plasma frequency is 7.78 eV at 5° from the normal to the bc plane, 7.14 along b and 6.42 at 5° from c, with a root mean square of 7.14. On their own k-mesh, these sums have 0.33 states per eV and atom at the Fermi level.", "The resistivity times λ is 8.39 × 10⁻¹⁶ Ω m² at 5° from the normal to the bc plane, 9.28 along b and 11.3 at 5° from c, with a harmonic mean of 9.51."]}, "run_times": {"this_property": ["r²SCAN single point with band energies, 11 runs (7 atoms, 480 k-points): from 10 s (bands at 204 k-points) to 19 s (bands at 1,048 k-points) on 16 vCPUs (AMD EPYC), summing to 2.5 min.", "BoltzTraP2, band interpolation and Boltzmann transport, 3 runs (7 atoms, 4 bands): from 8 s (204 irreducible k-points) to 16 s (1,403 irreducible k-points) on 4 vCPUs (AMD EPYC), summing to 34 s.", "BoltzTraP2, band interpolation and Boltzmann transport (7 atoms, 4 bands, 4,193 irreducible k-points): 46 s on 32 vCPUs (AMD EPYC).", "Together these used 68 vCPU-minutes."]}}